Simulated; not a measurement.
{"formula": "Pt2SnO6", "space_group": "C2/m", "property": "band gap", "method": {"name": "HSE06, without phonons or spin–orbit coupling, but for the values that name the coupling", "program": "dft", "known_error": "We have no test on such crystals, and in our tests on nine compounds of Pd, Pt or Ir without moments, none an oxide, fluoride or chloride, HSE06 missed the measured gap by 0.3 eV on average, either way."}, "notes": ["If this gap lies between the filled and the empty d levels of Pt, excitations within that shell can absorb light far below it.", "HSE06's band edges were sought on its k-mesh, at points where the ground state's bands lie at or near their edges, and where its own levels pointed to a narrower gap. So a place that symmetry doesn't fix is usually taken from those bands, and is only rough.", "The change that spin–orbit coupling makes to the gap is from HSE06 made self-consistent with it.", "Coordinates of k are in the reciprocal axes of the conventional cell."], "structure": {"cell": {"a": 12.331, "b": 3.149, "c": 5.572, "beta": 92}, "sites": [["Pt", "4i", 0.3331, 0, 0.6625], ["Sn", "2a", 0, 0, 0], ["O", "4i", 0.1658, 0, 0.1089], ["O", "4i", 0.1727, 0, 0.57], ["O", "4i", 0.4928, 0, 0.7556]], "relaxed_in": "r²SCAN+rVV10", "starting_structure": "a calculated one from the Alexandria database"}, "values": {"band_gap_eV": 3.26, "gap_type": "indirect", "valence_top_at": "near k = (0.67, 0.03, 0.11)", "conduction_bottom_at": "Γ", "least_direct_gap_eV": 3.51, "least_direct_gap_at": "Γ", "band_gap_with_spin_orbit_eV": 3.29, "least_direct_gap_with_spin_orbit_eV": 3.52}, "ground_state": {"method": "r²SCAN+rVV10", "program": "dft", "energy_above_hull_meV_per_atom": 116, "band_gap_eV": 1.91, "band_gap_with_spin_orbit_eV": 1.92, "magnetic_order": "none"}, "run_times": {"this_property": ["HSE06 single point with band energies, 2 runs (9 atoms): 9 s (36 k-points, bands at 1 k-point) and 14 s (80 k-points, bands at 4 k-points) on 16 vCPUs (AMD EPYC).", "HSE06+SOC single point with band energies (9 atoms, 36 k-points, bands at 1 k-point): 45 s on 16 vCPUs (AMD EPYC).", "Together these used 18 vCPU-minutes."]}}